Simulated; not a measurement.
{"subject": "Segregation of Cu in place of Ru to the Σ3 (111)[1-10] symmetric tilt boundary of RuAl (CsCl type)", "series": ["Guests in place of Ru at the Σ3 (111)[1-10] symmetric tilt boundary of RuAl (CsCl type), in which the guest changes", "Cu in place of Ru at the grain boundaries of RuAl (CsCl type), in which the boundary changes"], "method": "Plane-wave PAW r²SCAN, at a cutoff of 450 eV, with no spin–orbit coupling, zero-point energy or entropy. The periodic cell has 112 sites and one guest for every 0.62 nm² of the boundary, 8.4 Å from its images. Its size is fixed, and its second boundary, whose atoms are held, is 12.5 Å away. The learned potential PET-MAD proposed forms at the boundary from 24 starts. r²SCAN relaxed 2 of those forms, mostly the likeliest to be lowest. The perfect crystal, in a cell of 128 sites, was searched likewise. Throughout, the perfect crystal included, the guest replaces one Ru atom. It may prefer another sort of site, which isn't compared here. A guest beside a vacancy wasn't tried, and a large one may lie lower there. Relaxations ran to 0.015 eV/Å, looser than the program's default, on 6 k-points with a Gaussian smearing of 0.25 eV. Each energy is a single point on 39 k-points, at a smearing of 0.15 eV, with a search for lower electronic states, extrapolated to no smearing. In those the program solves a few k-points and interpolates to the rest, which isn't its default, and the search's trials take a coarser mesh. The other cells' meshes are about as dense. The other methods are such single points on r²SCAN's lowest structures, scaled to their own volume of RuAl: PBEsol (360 eV, lengths × 0.9975) and RPBE (360 eV, lengths × 1.0131). Neighbours are an element's atoms up to 1.25 times as far as its nearest. A segregation energy is a form's energy less that of the guest's lowest form in the perfect crystal, so a negative one means that the boundary binds it. Whether the guest would dissolve or precipitate isn't tested.", "known_errors": "In our tests on 6 cases in conducting compounds, twice the area moved the lowest segregation energy by 0.03 eV on average (3% of the mean size, and at most 0.05 eV), and the change in the work of separation by 0.02 eV on average (2% of the mean size, and at most 0.03 eV). Harder searches on other potentials found a form over 0.05 eV lower, in the bulk or at the boundary, in 1 of 20 random cases, and on the faces in 1 of 20. The wider cells were of NiAl, RuAl and TiN, the searches were in those, ZrN and TaN, and neither had a silicide or an antisite.", "lab_check": "Too few measurements could be compared to pass or fail our segregation energies in conducting compounds. Against the only one, a loosely measured free energy in NiAl, r²SCAN bound the guest too strongly, by 438% of the measured size.", "clean_boundary": {"method": "r²SCAN", "crystal": "CsCl type", "sigma": 3, "disorientation_deg": 60.0, "energy_J_m2": 1.557, "excess_volume_A": 0.43, "work_of_separation_J_m2": 4.41, "roomiest_hole_radius_A": 2.08, "roomiest_hole_radius_in_the_bulk_A": 1.67, "repeat_in_coincidence_cells": 1, "found_by": "A search of 1,140 trials on interatomic potentials, ranked by the learned PET-MAD, varied the grains' slide, the boundary's number of atoms and its repeat, at the crystal's composition. r²SCAN relaxed the lowest candidates, and this is the lowest of those that ended soundly, or the simplest that ties with it."}, "in_the_perfect_crystal": [{"form": "in place of Ru", "r²SCAN": {"site_without_the_guest": {"neighbours": "8 Al at a mean 2.58 Å and 6 Ru at a mean 2.98 Å", "Voronoi_volume_A3": 13.3}, "guest_to_neighbours_A": {"Al": [2.64, 2.64, 2.64, 2.64, 2.64, 2.64, 2.64, 2.64], "Ru": [2.93, 2.93, 2.93, 2.93, 2.93, 2.93]}, "guest_Voronoi_volume_A3": 13.7, "largest_move_of_the_host_A": 0.06, "guest_Bader_charge_e": -0.72}}], "at_the_boundary": [{"form": "in place of Ru, 1.2 Å from the plane", "such_places_per_nm2": 12.98, "r²SCAN": {"site_without_the_guest": {"neighbours": "4 Ru at a mean 2.70 Å and 7 Al at a mean 2.63 Å", "Voronoi_volume_A3": 13.6}, "guest_to_neighbours_A": {"Al": [2.46, 2.55, 2.55, 2.55, 2.64, 2.64, 2.64], "Ru": [2.46, 2.79, 2.79, 2.79]}, "guest_Voronoi_volume_A3": 13.1, "largest_move_of_the_host_A": 0.11, "guest_Bader_charge_e": -0.98, "segregation_energy_eV": 0.17}}, {"form": "in place of Ru, 2.6 Å from the plane", "such_places_per_nm2": 12.98, "r²SCAN": {"site_without_the_guest": {"neighbours": "8 Al at a mean 2.62 Å and 6 Ru at a mean 2.96 Å", "Voronoi_volume_A3": 13.5}, "guest_to_neighbours_A": {"Al": [2.59, 2.6, 2.6, 2.66, 2.67, 2.67, 2.67, 2.76], "Ru": [2.9, 2.9, 2.9, 2.9, 2.9, 2.91]}, "guest_Voronoi_volume_A3": 13.7, "largest_move_of_the_host_A": 0.11, "guest_Bader_charge_e": -0.56, "segregation_energy_eV": 0.2}}], "lowest_form": {"segregation_energy_eV": {"r²SCAN": 0.17, "PBEsol": 0.03, "RPBE": 0.11}, "agreement": "In r²SCAN and RPBE the guest prefers the bulk. In PBEsol the value is within 0.05 eV of zero. They span 0.14 eV, or 82% of the largest."}, "cohesion": {"method": "The cell is parted at a weak cut, though not the weakest, by 13 Å of vacuum, with a dipole correction, and relaxed. The change in the work of separation is the guest's energy on the faces less that in its lowest form at the boundary (Rice and Wang's measure), so a positive one strengthens it and a negative one embrittles it. This is ideal brittle parting, with no plasticity, and it matters only as far as the guest gathers there. r²SCAN relaxed 2 of the potential's forms on the faces.", "lab_check": "Too few measurements could be compared to pass or fail our changes to cohesion in conducting compounds. r²SCAN had the right sign for 0 of 2 guests that mechanical tests find to strengthen NiAl's boundaries, or for 2 of 2 with the guest left where the cut finds it. No other compound was checked.", "doubts": ["Some of these results are doubtful; see the notes after them."], "with_the_guest_in_its_lowest_form_on_or_just_under_either_face": {"form": "in place of Ru, in the outermost plane of a face that ends in Ru", "r²SCAN": {"site_without_the_guest": {"neighbours": "4 Al at a mean 2.52 Å and 3 Ru at a mean 2.81 Å"}, "guest_to_neighbours_A": {"Al": [2.45, 2.46, 2.46, 2.47], "Ru": [2.81, 2.81, 2.89]}, "largest_move_of_the_host_A": 0.12, "guest_Bader_charge_e": -0.73, "change_in_work_function_eV": 0.07, "segregation_energy_eV": -1.23}, "change_in_work_of_separation_eV_per_guest": {"r²SCAN": -1.4, "PBEsol": -1.65, "RPBE": -1.48}, "at_this_coverage": {"r²SCAN": {"J_m2": -0.36, "percent_of_the_clean_work": -8.3}}, "agreement": "The methods agree on the sign. In r²SCAN, PBEsol and RPBE it lowers the work of this parting, which may not be the easiest. They span 0.25 eV, or 15% of the largest."}, "with_the_guest_left_where_that_cut_finds_it": "the same form", "notes_on_the_results": {"doubts": ["In r²SCAN, PBEsol and RPBE, on the faces, the cell without the guest is magnetic, and the guest can change its moments.", "So its faces are metastable, and the value of a guest that disturbs them is unsure by up to about 0.8 eV."]}}, "structure": {"about": "The lowest form at the boundary, relaxed in r²SCAN, in Å, from the guest outwards. The boundary is normal to z.", "cell": [[8.437, 0.0, 0.0], [4.219, 7.307, 0.0], [0.0, 0.0, 24.968]], "atoms": "Cu 0.00 0.00 0.00; Al 0.00 0.00 -2.46; Ru 0.00 0.00 2.46; Al -2.12 1.22 -0.71; Al 0.00 -2.45 -0.71; Al 2.12 1.22 -0.71; Al 0.00 2.33 1.25; Al -2.01 -1.16 1.25; Al 2.01 -1.16 1.25; Ru 0.00 2.43 -1.36; Ru 2.11 -1.22 -1.36; Ru -2.11 -1.22 -1.36; Al -2.11 1.22 3.21; Al 2.11 1.22 3.21; Al 0.00 -2.44 3.21; Ru -2.10 1.21 -3.23; Ru 2.10 1.21 -3.23; Ru 0.00 -2.43 -3.23; Ru -2.11 3.65 0.11; Ru 2.11 3.65 0.11; Ru -4.22 0.00 0.10; Ru 0.00 2.45 3.88; Ru -2.12 -1.23 3.88; Ru 2.12 -1.23 3.88; Al 0.00 2.43 -4.11; Al 2.11 -1.22 -4.11; Al -2.11 -1.22 -4.11; Ru 2.10 3.65 2.41; Ru -2.11 3.65 2.41; Ru -4.22 -0.01 2.41; Al 2.11 3.65 -2.49; Al 4.22 0.01 -2.49; Al -4.22 -2.44 -0.70; Ru 0.00 0.00 -4.98; Al 0.00 0.00 4.99; Al 4.22 2.44 1.25; Ru 4.22 2.44 -1.38; Al -4.22 -2.44 3.22; Ru -4.22 -2.44 -3.24; Ru 4.22 2.43 3.87; Ru 2.11 1.22 5.75; Ru -2.11 1.22 5.75; Ru 0.00 -2.44 5.75; Al -2.11 1.21 -5.86; Al 2.11 1.21 -5.86; Al 0.00 -2.44 -5.86; Al 4.22 2.43 -4.11; Ru -2.11 3.65 -4.99; Ru 2.11 3.65 -4.99; Ru -4.22 -0.01 -4.99; Al -4.22 0.00 5.01; Al 2.11 3.65 5.01; Al -2.11 3.65 5.01; Al 0.00 2.43 6.62; Al -2.11 -1.22 6.62; Al 2.11 -1.22 6.62; Ru 0.00 2.43 -6.74; Ru -2.11 -1.22 -6.74; Ru 2.11 -1.22 -6.74; Al 0.00 0.00 -7.47; Ru 0.00 0.00 7.49; Ru -4.22 -2.44 5.76; Al -4.22 -2.44 -5.87; Al 6.32 3.65 -2.49; Al 4.22 2.43 6.62; Ru 4.22 2.43 -6.73; Al -2.11 3.65 -7.48; Al 2.11 3.65 -7.48; Al -4.22 0.00 -7.48; Ru 2.11 3.65 7.50; Ru -2.11 3.65 7.50; Ru -4.22 0.00 7.50; Al -2.11 1.21 8.38; Al 2.11 1.21 8.38; Al 0.00 -2.44 8.38; Ru 2.11 1.21 -8.61; Ru -2.11 1.21 -8.61; Ru 0.00 -2.44 -8.61; Ru 0.00 2.43 9.25; Ru -2.11 -1.22 9.25; Ru 2.11 -1.22 9.25; Al 0.00 2.43 -9.27; Al -2.11 -1.22 -9.27; Al 2.11 -1.22 -9.27; Al -4.22 -2.44 8.38; Ru -4.22 -2.44 -8.61; Al 0.00 0.00 9.99; Ru 0.00 0.00 -10.07; Ru 4.22 2.43 9.25; Al 4.22 2.43 -9.27; Al 2.11 3.65 9.99; Al -2.11 3.65 9.99; Al -4.22 0.00 9.99; Ru -2.11 3.65 -10.07; Ru 2.11 3.65 -10.07; Ru -4.22 0.00 -10.07; Ru -2.11 1.21 11.12; Ru 2.11 1.21 11.12; Ru 0.00 -2.44 11.12; Al -2.11 1.22 -11.23; Al 2.11 1.22 -11.23; Al 0.00 -2.44 -11.23; Al 0.00 2.43 11.78; Al -2.11 -1.22 11.78; Al 2.11 -1.22 11.78; Ru -4.22 -2.44 11.12; Al -4.22 -2.44 -11.23; Ru 0.00 0.00 -12.39; Al 4.22 2.43 11.78; Ru -2.11 3.65 -12.39; Ru 2.11 3.65 -12.39; Ru -4.22 0.00 -12.39"}, "run_times": ["relaxations with the learned potential PET-MAD, which propose the guest's sites, 3 runs (112 to 128 atoms): 32 to 62 s each on 16 vCPUs (AMD EPYC, Intel Xeon).", "r²SCAN relaxation, 11 runs (112 to 128 atoms): 88 to 984 s each on 8 vCPUs (AMD EPYC, Intel Xeon).", "r²SCAN single point, with a search for lower electronic states, in the DFT code, 2 runs (112 to 128 atoms): 162 to 4,356 s each on 16 vCPUs (AMD EPYC, Intel Xeon).", "r²SCAN single point, with a search for lower electronic states, in the DFT code, 2 runs (112 to 128 atoms): 33 to 79 s each on one H200.", "PBEsol stresses of the perfect crystal, for its lattice, in the DFT code (2 atoms): 5 s on 16 vCPUs (AMD EPYC).", "PBEsol single point, with a search for lower electronic states, in the DFT code, 3 runs (112 to 128 atoms): 17 to 33 s each on one H200.", "RPBE stresses of the perfect crystal, for its lattice, in the DFT code (2 atoms): 5 s on 16 vCPUs (AMD EPYC).", "RPBE single point, with a search for lower electronic states, in the DFT code, 2 runs (128 atoms): 21 to 25 s each on one H100.", "r²SCAN single point, with a search for lower electronic states, in the DFT code, 3 runs (112 atoms): 530 to 991 s each on 8 vCPUs (AMD EPYC, Intel Xeon).", "PBEsol single point, with a search for lower electronic states, in the DFT code, 2 runs (112 atoms): 232 to 312 s each on 8 vCPUs (AMD EPYC).", "RPBE single point, with a search for lower electronic states, in the DFT code, 2 runs (112 atoms): 357 to 497 s each on 8 vCPUs (AMD EPYC, Intel Xeon).", "PBEsol single point, with a search for lower electronic states, in the DFT code (112 atoms): 831 s on 16 vCPUs (Intel Xeon).", "RPBE single point, with a search for lower electronic states, in the DFT code (112 atoms): 774 s on 16 vCPUs (AMD EPYC).", "RPBE single point, with a search for lower electronic states, in the DFT code (112 atoms): 56 s on one H200."]}